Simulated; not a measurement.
{"formula": "Y4MgAl12", "space_group": "Im-3m", "property": "relaxed structure and formation energy", "method": {"name": "r²SCAN", "program": "dft", "known_error": "On alloys and other crystals with few anions or none in our tests, it missed measured formation enthalpies by 0.05 eV per atom and volumes by 1.5% on average. Its competing phases and elements may have used any of our builds. Put on one zero, their energies agreed within 0.13 meV per atom in nine of ten, but about one magnetic run in fifty ended in another state."}, "notes": ["A learned potential took the relaxation's first steps, and DFT finished it. No distortion of lower symmetry was looked for, except any that an order of spins or orbitals brings, so the crystal may be unstable against one.", "The hull is built from a list of measured and predicted phases of these elements, in the same method. Most of those were relaxed by a learned potential and then loosely by DFT, which in a few left the potential's cell as it was.", "In our tests the cohesive energies of 22 transition metals missed by 0.4 eV per atom on average, and a compound carries its elements' errors in proportion.", "The states at the Fermi level are averaged over about 0.1 eV.", "A label such as Al1 counts that element's sites, in the structure's order.", "The formation energy is relative to hcp Y (ferromagnetic in r²SCAN, unlike the real metal; the moments lower that metal by about 40 meV per Y atom), hcp Mg and fcc Al.", "Our list of phases has no other structure of this formula, so none was compared."], "structure": {"cell": {"a": 8.783}, "sites": [["Y", "8c", 0.25, 0.25, 0.25], ["Mg", "2a", 0, 0, 0], ["Al", "12d", 0.25, 0, 0.5], ["Al", "12e", 0.3184, 0, 0]], "relaxed_in": "r²SCAN", "before_relaxation": {"source": "a calculated one from the Alexandria database", "space_group": "Im-3m", "cell": {"a": 8.809}, "sites": [["Y", "8c", 0.25, 0.25, 0.25], ["Mg", "2a", 0, 0, 0], ["Al", "12d", 0.25, 0, 0.5], ["Al", "12e", 0.3152, 0, 0]]}}, "values": {"formation_energy_eV_per_atom": -0.381, "energy_above_hull_meV_per_atom": 60, "cohesive_energy_eV_per_atom": 3.99, "band_gap_eV": 0.0, "states_at_fermi_level_per_eV_per_atom": 0.46, "unenhanced_sommerfeld_coefficient_mJ_per_K2_per_mol_of_atoms": 1.08, "density_g_per_cm3": 3.45, "volume_Å3_per_atom": 19.93, "magnetic_order": "none", "dimensions_of_bonding": 3, "is_polar": false, "nearest_neighbours_Å": {"Al–Al": 2.71, "Mg–Al": 2.8, "Y–Al": 3.11}, "neighbours": {"Y": "12 Al (6 at 3.11 and 6 at 3.16 Å) [distorted cuboctahedron]", "Mg": "6 Al at 2.80 Å [octahedron]", "Al1": "8 Al (4 at 2.71 and 4 at 3.11 Å) and 4 Y at 3.11 Å [distorted cuboctahedron]", "Al2": "4 Al at 2.71 Å, 1 Mg at 2.80 Å and 4 Y at 3.16 Å"}, "shortest_distances_of_other_pairs_Å": {"Y–Mg": 3.8}, "lowest_mixture_of_other_formulas": [{"formula": "YAl3", "space_group": "P6_3/mmc", "share_of_atoms": 0.941, "formation_energy_eV_per_atom": -0.468, "structure_is_from": "the Materials Project"}, {"formula": "Mg", "share_of_atoms": 0.059}], "energy_above_that_mixture_meV_per_atom": 60}, "notes_on_the_results": {"notes": ["No lower state came from starting with parallel or opposed spins."]}, "run_times": {"relaxation_and_ground_state": ["The learned potential PET-MAD, first guess at the structure, which DFT may not use (17 atoms): 14 s on 4 vCPUs (AMD EPYC).", "r²SCAN single point, 6 runs (17 atoms): from 6 s (5×5×5 k-mesh, light settings) to 14 s (5×5×5 k-mesh, spin-polarised, light settings) on 4 vCPUs, summing to 56 s.", "r²SCAN single point, 3 runs (spin-polarised, light settings): from 7 s (34 atoms, 54 k-points) to 10 s (17 atoms, 5×5×5 k-mesh) on 16 vCPUs (AMD EPYC), summing to 25 s.", "r²SCAN relaxation (17 atoms, 5×5×5 k-mesh, 5 steps): 7 s on 16 vCPUs (AMD EPYC).", "r²SCAN single point with band energies (17 atoms, 5×5×5 k-mesh, bands at 47 k-points): 7 s on 16 vCPUs (AMD EPYC).", "Together these used 15 vCPU-minutes."]}}